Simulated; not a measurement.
{"formula": "HfWSi", "space_group": "Pnma", "property": "surface energy and work function", "of": {"face": "(1 0 0)", "termination": "Si, with W at 0.76 Å beneath it as cut"}, "method": {"name": "r²SCAN on a slab", "program": "dft", "known_error": "In our r²SCAN tests, work functions were 0.2 eV too low on average and up to 0.7 (37 faces of 16 crystals), and five elements' mean surface energies within 21% of measurement; compounds' are untested."}, "notes": ["The surface stress is rough: in our test on one face of a metal, it went from 0.8 to 1.9 N/m with the mesh and the thickness.", "The cut parts a slightly buckled plane of atoms, and a face that ends in the whole plane can have very different values.", "The cut breaks 21.0 Hf–Si (2.71 to 2.91 Å), 21.0 Hf–W (2.98 to 3.38 Å) and 7.0 W–Si (2.59 Å) bonds per nm², for the two new faces together.", "The slab is bare and stoichiometric. A learned potential (PET-OMat) chose its cut and starting positions, from which r²SCAN relaxed it. A reconstruction may have been missed, and no other thickness was tried.", "The values leave out spin–orbit coupling."], "structure": {"cell": {"a": 6.905, "b": 3.502, "c": 8.158}, "sites": [["Hf", "4c", 0.0417, 0.25, 0.1668], ["W", "4c", 0.1332, 0.25, 0.5605], ["Si", "4c", 0.2564, 0.25, 0.86]], "relaxed_in": "r²SCAN", "starting_structure": "a calculated one from the Materials Project", "slab": {"atoms": 24, "thickness_A": 13.8, "surface_cell": {"a": 3.5, "b": 8.16, "gamma": 90.0}}}, "values": {"surface_energy_J_per_m2": 2.94, "work_function_eV": 4.72, "tensile_surface_stress_averaged_over_directions_N_per_m": 2.8, "outer_atoms_move_out_from_slab_middle_A": {"Si": -0.03}}, "ground_state": {"method": "r²SCAN", "program": "dft", "energy_above_hull_meV_per_atom": 0, "magnetic_order": "none"}, "run_times": {"this_property": ["The learned potential PET-OMat, first guess at the structure, which DFT may not use (12 atoms): 10 s on 4 vCPUs (Intel Xeon).", "The learned potential PET-OMat, screening and relaxations of candidate slabs, 4 runs (at most 112 atoms): from 38 s (1 face) to 2.8 min (14 faces) on 16 vCPUs, summing to 5.0 min.", "r²SCAN relaxation in a fixed cell, 3 runs (24 atoms, cell with vacuum): from 33 s (44 k-points, 6 steps) to 48 s (66 k-points, 6 steps) on 16 vCPUs (AMD EPYC), summing to 2.0 min.", "r²SCAN single point, 4 runs: from 19 s (12 atoms, 1,120 k-points) to 40 s (24 atoms, 112 k-points, cell with vacuum) on 16 vCPUs (AMD EPYC), summing to 2.1 min.", "r²SCAN single point (12 atoms, 1,248 k-points): 32 s on 16 vCPUs (AMD EPYC).", "r²SCAN single point (12 atoms, 1,024 k-points): 36 s on 4 vCPUs (AMD EPYC 9R45).", "Together these used 2.6 vCPU-hours.", "These runs were for 3 cuts of its faces together."]}}